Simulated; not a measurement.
{"formula": "CoRh5Ir2", "space_group": "I4/mmm", "property": "Bader charges", "method": {"name": "r²SCAN, with Bader's analysis of the density", "program": "our DFT code", "known_error": "In our tests on over 100 crystals, our DFT code's and VASP's mean charges of an element differed by 0.01 e in the median, and by about 0.3 e at most, in perchlorates, where our DFT code's match a calculation with all the electrons."}, "notes": ["Sites are numbered by element in the order of the structure's list, and are given only where an element's atoms differ by 0.05 e or more.", "A Bader charge is not an oxidation state: in a salt it's usually smaller, and in an alloy it also counts how the atoms share the space.", "Our own script averages the atoms' charges, and gives any maximum of the density on a bond between two like atoms of a non-metal or metalloid to those atoms.", "Electrons between the atoms, as in an electride, count as an atom's unless the density has a maximum there.", "The values leave out spin–orbit coupling.", "The remaining notes are on the crystal's structure and ground state.", "r²SCAN puts the magnetic metals Cr, Fe and Co too low in energy beside many of their compounds, so one that has been made can seem unstable, most of all where that element is among its competing phases.", "r²SCAN can give a metal moments that are too large, or that the real one lacks, and can choose the wrong order."], "values": {"mean_charges_e": {"Co": 0.47, "Rh": -0.06, "Ir": -0.09}, "charges_of_unlike_sites_e": {"Rh1": -0.19, "Rh2": -0.03}, "mean_basin_volumes_Å3": {"Co": 10.3, "Rh": 13.8, "Ir": 14.7}}, "structure": {"cell": {"a": 3.797, "c": 15.084}, "sites": [["Co", "2a", 0, 0, 0], ["Rh", "2b", 0, 0, 0.5], ["Rh", "8g", 0, 0.5, 0.1238], ["Ir", "4e", 0, 0, 0.2493]], "relaxed_in": "r²SCAN", "starting_structure": "a calculated one from the Alexandria database"}, "ground_state": {"method": "r²SCAN", "program": "our DFT code", "energy_above_hull_meV_per_atom": 38, "magnetic_order": "antiferromagnetic"}, "run_times": {"this_property": ["Our DFT code, r²SCAN single point with Bader charges (16 atoms, 450 k-points, spin-polarised): 85 s on 16 vCPUs (AMD EPYC)."]}}